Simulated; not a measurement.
{"formula": "MnSbSe2", "space_group": "P2_1/m", "property": "orbital make-up of the electronic states", "method": {"name": "r²SCAN+rVV10, with Löwdin's projections of the states", "program": "our DFT code", "known_error": "In our tests on 61 crystals, our DFT code and VASP agreed within 0.05 eV on a centre and 1 point on a share nine times in ten, but another choice of orbitals often changes a share by 10 to 60% of itself, and typically moves a centre by 0.1 eV, or by 0.3 for an early metal's d and 0.7 for a metal's p."}, "notes": ["Our DFT code projects the states on free atoms' orbitals, made orthogonal by Löwdin's method, and our own script averages over energy, so counts and shares are approximate.", "A shell's centre is the mean energy of the middle 80% of its filled states, over all its element's atoms, and its marks are the means around their 10% and 90% points. Its count includes its share of the bonds, so a formally empty shell has one too.", "Energies are from the Fermi level, and states are counted down to −12 eV, or −17 for Sb 5s, Sb 5p and Se 4p. A shell may have gaps between its marks, so its centre is a mean and needn't be a level. Weight in a distant band can pull a mark far out, and the centre too.", "Densities of states are of both spins, and are converged to about 5%, except beside narrow peaks and in dips. Those at the Fermi level are averaged over about 0.1 eV, so beside a steep edge they take in its tail.", "The rest of the states lies in shells that aren't named, such as most elements' outer s, or in no orbital, as between the atoms. Most metals' empty p shells aren't projected on, so their neighbours' counts and shares take in part of that weight.", "These states are calculated without spin–orbit coupling, which would split Sb 5p and Se 4p.", "The remaining notes are on the crystal's structure and ground state.", "Without a U, r²SCAN+rVV10 can turn an insulating sulfide or selenide with moments into a metal, as r²SCAN did GaV₄S₈ in our tests, though most such metals had no gap in HSE06 either.", "r²SCAN+rVV10 can give a metal moments that are too large, or that the real one lacks, and can choose the wrong order."], "caution": "The crystal's structure or ground state is in some doubt; see the notes after the results.", "values": {"filled_shells": {"Mn 3d": {"electrons_per_atom": 5.3, "centre_eV": -3.51, "lower_mark_eV": -4.8, "upper_mark_eV": -1.6}, "Sb 5s": {"electrons_per_atom": 1.8, "centre_eV": -8.9, "lower_mark_eV": -12.0, "upper_mark_eV": -3.2}, "Sb 5p": {"electrons_per_atom": 2.9, "centre_eV": -3.2, "lower_mark_eV": null, "upper_mark_eV": -1.0}, "Se 4p": {"electrons_per_atom": 4.6, "centre_eV": -3.33, "lower_mark_eV": -5.5, "upper_mark_eV": -1.2}}, "states_at_the_fermi_level_per_eV_per_atom": 0.31, "mean_states_per_eV_per_atom_in_ranges_from_the_fermi_level": {"−1.5 to 0 eV": 0.41, "−0.3 to 0 eV": 0.21, "0 to 0.3 eV": 0.52, "0 to 1.5 eV": 0.35}, "shares_at_the_fermi_level_percent": {"Se 4p": 60, "Mn 3d": 25, "Sb 5p": 10, "Sb 5s": 1, "the rest": 3}, "states_at_the_fermi_level_per_eV_per_atom_of_its_element": {"Mn 3d": 0.32, "Sb 5s": 0.012, "Sb 5p": 0.13, "Se 4p": 0.37}}, "structure": {"cell": {"a": 6.181, "b": 3.885, "c": 8.464, "beta": 102.28}, "sites": [["Mn", "2e", 0.2146, 0.25, 0.4925], ["Sb", "2e", 0.3461, 0.25, 0.0359], ["Se", "2e", 0.5404, 0.25, 0.3466], ["Se", "2e", 0.9648, 0.25, 0.6849]], "relaxed_in": "r²SCAN+rVV10", "starting_structure": "a calculated one from the Alexandria database"}, "ground_state": {"method": "r²SCAN+rVV10", "program": "our DFT code", "energy_above_hull_meV_per_atom": 87, "magnetic_order": "antiferromagnetic"}, "notes_on_the_results": {"notes": ["Part of Sb 5p lies far down, among the s bands, which pull its lower mark down to −8.5 eV, so that isn't given as a value.", "Within 1.5 eV of the Fermi level the density of states, per eV and atom and averaged over about 0.1 eV, is highest (0.79) at the upper end of that range. Within 1.5 eV of the Fermi level it is lowest (0.023) at +0.75 eV.", "The remaining notes are on the crystal's structure and ground state.", "Against the structure on which the magnetic orders were first compared, the lowest one's relaxation strains the crystal by up to 1.4% and shifts atoms by up to 0.07 Å."]}, "run_times": {"this_property": ["Our DFT code, r²SCAN+rVV10 single point with density of states (16 atoms, 144 k-points, 816-point k-mesh for the density of states, spin-polarised): 3.0 min on 16 vCPUs (Intel Xeon)."]}}